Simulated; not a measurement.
{"formula": "KBaB5O9", "space_group": "P2_1/c", "property": "the gap, split-off energies, and Rashba and valley splittings of an insulator", "method": {"name": "a study of the band edges with spin–orbit coupling, starting from the crystal as relaxed in r²SCAN", "program": "dft", "settings": {"functional": "r2SCAN"}, "run_in": "r²SCAN with spin–orbit coupling", "as_run": ["The DFT code calculated the crystal again in r²SCAN with spin–orbit coupling, self-consistently and with no atom moved."], "in_general": "The DFT code finds the band edges self-consistently with spin–orbit coupling, on the ground state's structure. A Rashba or other linear coefficient is half the slope at which the spins' branches part, from where time reversal joins them. In r²SCAN, split-off energies lie typically 5% under the measurements in Carrier and Wei (arXiv:cond-mat/0403409). One giant Rashba splitting matches Sakano's photoemission (arXiv:1205.3005). The gaps are too narrow. The DFT code gives the levels and spins. Our own scripts take their differences and slopes, and take the crystal field out of a split-off energy by Hopfield's model."}, "notes": ["The DFT code calculated the crystal again in r²SCAN with spin–orbit coupling, self-consistently and with no atom moved.", "The crystal has an inversion, which with time reversal keeps every level twofold, so no band's spins are split."], "structure": {"cell": {"a": 6.69, "b": 14.509, "c": 8.482, "beta": 104.49}, "sites": [["K", "4e", 0.0335, 0.0856, 0.3411], ["Ba", "4e", 0.4079, 0.7273, 0.4442], ["B", "4e", 0.0457, 0.1537, 0.8599], ["B", "4e", 0.0847, 0.2443, 0.6185], ["B", "4e", 0.2968, 0.5617, 0.729], ["B", "4e", 0.3313, 0.1155, 0.7288], ["B", "4e", 0.42, 0.548, 0.1739], ["O", "4e", 0.0078, 0.1848, 0.0156], ["O", "4e", 0.0147, 0.7305, 0.7604], ["O", "4e", 0.0912, 0.5744, 0.6964], ["O", "4e", 0.2456, 0.1891, 0.6038], ["O", "4e", 0.2595, 0.1299, 0.8733], ["O", "4e", 0.2828, 0.0256, 0.6529], ["O", "4e", 0.361, 0.6356, 0.1486], ["O", "4e", 0.3691, 0.0264, 0.2698], ["O", "4e", 0.4372, 0.6313, 0.7273]], "relaxed_in": "r²SCAN", "starting_structure": "a measured one from the Crystallography Open Database"}, "values": {"band_gap_with_spin–orbit_coupling_in_r²SCAN_in_eV": 5.62, "split-off_energy_of_the_valence_edge_in_r²SCAN_in_eV": null, "spin_splitting_at_the_valence_edge_in_r²SCAN_in_meV": 0, "linear_coefficient_of_the_valence_edge's_spin_splitting_in_r²SCAN_in_eV_Å": 0, "share_of_Rashba's_pattern_in_the_valence_edge's_spins_in_r²SCAN_in_%": 0, "share_of_the_valence_edge's_spins_on_one_axis_in_r²SCAN_in_%": null, "overall_share_of_the_valence_edge's_spins_on_one_axis_in_r²SCAN_in_%": null, "split-off_energy_of_the_conduction_edge_in_r²SCAN_in_eV": null, "spin_splitting_at_the_conduction_edge_in_r²SCAN_in_meV": 0, "linear_coefficient_of_the_conduction_edge's_spin_splitting_in_r²SCAN_in_eV_Å": 0, "share_of_Rashba's_pattern_in_the_conduction_edge's_spins_in_r²SCAN_in_%": 0, "share_of_the_conduction_edge's_spins_on_one_axis_in_r²SCAN_in_%": null, "overall_share_of_the_conduction_edge's_spins_on_one_axis_in_r²SCAN_in_%": null, "valley_splitting_of_the_valence_edge_in_r²SCAN_in_meV": 0}, "notes_on_the_results": {"notes": ["Band gap with the coupling: 5.62 eV, indirect, from a point near k = (0.25, 0, 0.17) to Γ, against 5.62 eV without it. At the conduction edge's k-point the direct gap is only 19 meV wider. Here k is in the reciprocal axes of the conventional cell.", "Without the coupling, neither edge is a threefold level that lies clear of the other bands, so no split-off energy is given."]}, "run_times": {"this_calculation": ["r²SCAN+SOC single point with band energies (64 atoms, 12 k-points, with a search for the band edges over many further k-points): 94 s on 16 vCPUs (Intel Xeon)."]}}